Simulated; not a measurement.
{"formula": "La2Au9Zn3", "space_group": "C222", "property": "Mössbauer parameters", "of": {"nucleus": "197Au"}, "method": {"name": "r²SCAN", "program": "dft", "known_error": "Those of linear gold(I) were 11 to 38% too small, and those of square-planar gold(III) up to 1.9 mm/s off, most of all where the measured one is near zero."}, "notes": ["Spin–orbit coupling is left out, which can move the gradients at and beside Au. In our tests it moved some heavy elements' by next to nothing, and Bi's in Bi₂Se₃ by over half.", "Where the asymmetry is near 1, the signs and Vzz's axis say little.", "The line was fitted to shifts from −1.47 to +2.45 mm/s, so one outside that range may be further off."], "structure": {"cell": {"a": 5.359, "b": 10.039, "c": 10.039}, "sites": [["La", "4k", 0.25, 0.25, 0.2439], ["Au", "2a", 0, 0, 0], ["Au", "4k", 0.25, 0.25, 0.5455], ["Au", "4k", 0.25, 0.25, 0.9394], ["Au", "8l", 0.2476, 0.4476, 0.7405], ["Zn", "2b", 0, 0.5, 0], ["Zn", "2c", 0.5, 0, 0.5], ["Zn", "2d", 0, 0, 0.5]], "relaxed_in": "r²SCAN", "starting_structure": "a guess, made by putting other elements into another crystal's structure, and relaxing or resizing it with learned potentials"}, "values": {"sites": {"Au1": {"isomer_shift_mm_per_s": null, "quadrupole_splitting_mm_per_s": -0.34, "Vzz_1e21_V_per_m2": -2.85, "asymmetry": 0.89, "Vzz_axis": "along b"}, "Au2": {"isomer_shift_mm_per_s": null, "quadrupole_splitting_mm_per_s": 1.63, "Vzz_1e21_V_per_m2": 14.5, "asymmetry": 0.61, "Vzz_axis": "along c (towards a neighbouring La)"}, "Au3": {"isomer_shift_mm_per_s": null, "quadrupole_splitting_mm_per_s": 1.62, "Vzz_1e21_V_per_m2": 13.5, "asymmetry": 0.93, "Vzz_axis": "along c (towards a neighbouring La)"}, "Au4": {"isomer_shift_mm_per_s": null, "quadrupole_splitting_mm_per_s": 1.56, "Vzz_1e21_V_per_m2": 14.7, "asymmetry": 0.18, "Vzz_axis": "along b (towards a neighbouring La)"}}}, "ground_state": {"method": "r²SCAN", "program": "dft", "energy_above_hull_meV_per_atom": 0, "magnetic_order": "none"}, "notes_on_the_results": {"notes": ["The parameters are for atoms at rest. Velocities are for the γ ray of 77.3 keV. The splitting has the sign of eQVzz, for the ground level's tabulated quadrupole moment Q of +547 mb (Stone, IAEA, INDC(NDS)-0833, 2021). A site's number counts its element's sites in the structure's order.", "At Au1 the isomer shift comes out as +0.50 mm/s.", "At Au2 the isomer shift comes out as +3.41 mm/s.", "At Au3 the isomer shift comes out as +3.23 mm/s.", "At Au4 the isomer shift comes out as +3.32 mm/s.", "By Löwdin's projections in the DFT code, Au2's d orbitals hold 9.71 electrons, and dxy + dx²−y² − (dxz + dyz)/2 − dz² is +0.03, with z along the axis of Vzz; Au3's d orbitals hold 9.69 electrons, and dxy + dx²−y² − (dxz + dyz)/2 − dz² is +0.03, with z along the axis of Vzz; Au4's d orbitals hold 9.70 electrons, and dxy + dx²−y² − (dxz + dyz)/2 − dz² is +0.03, with z along the axis of Vzz. These counts move charge from anions to cations, so they compare only between sites with like neighbours, and to about 0.03 electron. A positive imbalance makes Vzz more positive, but uneven p orbitals, which aren't counted, often outweigh it.", "The isomer shift is against a source in Pt, from the density at the nucleus by a straight line that is fitted to the measured shifts of 12 sites. It misses those by nearly a fifth of their range, so the shift isn't given as a value."]}, "run_times": {"this_property": ["r²SCAN single point with electric field gradients (14 atoms, 800 k-points): 3.4 min on 4 vCPUs (Intel Xeon).", "r²SCAN single point with electric field gradients on a coarser k-mesh as a check (14 atoms, 320 k-points): 2.5 min on 4 vCPUs (Intel Xeon).", "r²SCAN single point (14 atoms, 320 k-points): 34 s on 16 vCPUs (AMD EPYC).", "Together these used 33 vCPU-minutes."]}}